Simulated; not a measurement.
{"property": "core-level binding energies and their shifts (XPS)", "surface": "hydroxylated monoclinic HfO₂(001), with 7.6 bridging OH per nm²", "species": "What this step leaves on the surface.", "step": "Later ligand exchange, on hydroxylated monoclinic HfO₂(001), with 7.6 bridging OH per nm²: first HfCp(NMe₂)₃ binds at O–H and loses NMe₂ as HNMe₂; and in this step the grafted group loses NMe₂ as HNMe₂ to another O–H", "equation": "O–H* + O–Hf(C₅H₅)(NMe₂)₂* → (O)₂Hf(C₅H₅)(NMe₂)* + HNMe₂", "notation": "A star marks what is bound to the surface. The atoms before a grafted atom count the surface's hydrogens that its ligands have taken, and it may be bonded to more. Cp is cyclopentadienyl and NMe₂ is dimethylamido.", "molecules": ["HfCp(NMe₂)₃, (cyclopentadienyl)tris(dimethylamido)hafnium", "HNMe₂, dimethylamine"], "structure_from": "r²SCAN+rVV10 in our DFT code relaxed it, after a search with a learned potential. In that functional the step's energy is +0.06 eV, where a negative one is downhill. That doesn't show that the step occurs, and the product may have lower forms.", "series": ["Core levels after a step on several surfaces: first HfCp(NMe₂)₃ binds at X–H and loses NMe₂ as HNMe₂; and in this step the grafted group loses NMe₂ as HNMe₂ to another X–H, changing the surface", "Core levels after a step on hydroxylated monoclinic HfO₂(001), with 7.6 bridging OH per nm²: first M(C₅H₅)(NMe₂)₃ binds at O–H and loses NMe₂ as HNMe₂; and in this step the grafted group loses NMe₂ as HNMe₂ to another O–H, changing the central atom M", "Core levels after a step on hydroxylated monoclinic HfO₂(001), with 7.6 bridging OH per nm²: first a precursor of Hf binds at O–H and loses NMe₂ as HNMe₂; and in this step the grafted group loses NMe₂ as HNMe₂ to another O–H, changing the rest of the precursor", "Core levels after a step on hydroxylated monoclinic HfO₂(001), with 7.6 bridging OH per nm²: HfCp(NMe₂)₃ loses one NMe₂ after another, the first as it arrives from the gas, changing the number of ligands already lost"], "slab": "The slab was cut from the bulk crystal, with 4 trilayers, of which the lowest is held. Water was split on it, at places that were sought with the learned potential PET-MAD and ranked in r²SCAN+rVV10. Its back has the same ending, which is held too. Here its cell has 72 O, 33 Hf, 25 H, 7 C and N in all, on 1.06 nm², which makes 0.95 of the added species per nm².", "definition": "A binding energy is the energy that takes one electron out of that atom's core shell, with the other electrons relaxed and the nuclei held, as in the main line of an X-ray photoelectron spectrum (XPS). It counts from the clean face's vacuum level, with the substrate's own lines held where they are on the clean face, as spectra are aligned in practice. A measured spectrum counts from the sample's Fermi level, and so lies several eV lower, so it's the distances between the lines here, the substrate's included, that compare with one. A shift is this line less the other, so that a positive one is a higher binding energy. Its initial-state part is the change in the depth of the shell's Kohn–Sham level without a hole, and its final-state part is the rest, which is negative where the hole is better screened. Satellites, multiplets and vibrations are left out.", "method": "Plane-wave PAW DFT in VASP 6.6.1, in r²SCAN, HSE06 and PBEsol, all on that one structure, with a cutoff of 450 eV, real-space projectors, Gaussian smearing of 0.05 eV, the Γ point, and the Coulomb kernel cut off across the vacuum. The PAW files are O, Hf_sv_GW, H, C and N_GW. Each energy is the difference of two self-consistent total energies, with and without the hole (ΔSCF). The hole is spherical and has no spin, and the rest of the core is frozen. The runs have no spin. The electron leaves the slab. Our own classical correction turns the thin slab, with a hole in every cell, into a thick solid with one hole. It treats the hole as a charge in a layered dielectric (after Komsa and Pasquarello, Phys. Rev. Lett. 110, 095505, 2013), whose permittivity is the slab's own answer to a field in r²SCAN. With a hole the bands' fillings are held, with few or no empty bands, so VASP's warnings of too few bands and of their order are expected. The energy is minimised until a step gains under 3 meV, or for at most 16 steps (twice, if those still gain over 30), in PBEsol from the ground state's orbitals, and then in each other functional from the last one's. That aims at the state which grows out of the ground state, though where the hole pulls an empty level down, electrons can drift into it. Charges are Bader's, from critic2, and count the hole's own. They're only a rough guide to a shift, since a hole makes its atom's basin swell, and the border between two atoms of one element moves easily. So a species' gain of Bader electrons overstates what the hole draws from the slab, most of all where its atom is bonded to the surface. A bond here is a distance within about 0.4 Å of the sum of two covalent radii.", "scale": "The calculation gives only differences, so each functional is made to match one measured line of each element, which no shift depends on: Hf 4f7/2 at 14.2 eV from the Fermi level in hafnium (as given by the X-Ray Data Booklet), with HSE06 made to match r²SCAN on HfCl4 gas instead; N 1s at 405.52 eV in NH3 gas (as given by Jana and Herbert, 2023); C 1s at 290.84 eV in CH4 gas (as given by Wang and Chong, 2025); O 1s at 539.9 eV in H2O gas (as given by Ozaki et al., 2016). ", "known_errors": "Our lab check was on OH, water and small molecules on oxides, half of them on TiO₂. r²SCAN missed 14 measured shifts between two lines of one element in one sample by 0.30 eV on average, or 11% of their mean size (HSE06 by 0.31 eV and PBEsol by 0.29 eV), and by 1.1 at most, and had the right sign in 14 of the 14 of 0.2 eV or more. It missed 4 distances between lines of unlike elements by 0.34 eV on average, or 0.16% (HSE06 by 0.26 eV and PBEsol by 0.53 eV), and by 0.5 at most. That met our own marks. It had no case like this one, with such a species on this sort of substrate, so these values' errors may be larger. A transition metal's own line in a compound is less sure: r²SCAN missed 6 measured shifts of Ti, Cr, Fe and Co between gases by 0.45 eV on average, or 18% (HSE06 by 0.30 eV). The scale of Hf is set in a metallic crystal, and carries over to other materials less well. On such scales r²SCAN's binding energies of gases were off from measurements by -0.1 to +0.1 eV for Sn, -1.2 to -0.3 eV for Ti, -1.1 to -0.3 eV for Cr, +0.3 to +0.4 eV for Fe and +0.2 to +0.9 eV for Co (at most 0.3%), and no other element was tested. A distance between such a line and another element's has that error too, and shifts between like compounds should be surer. On the molecules by which we chose the PAW files, r²SCAN's shifts differed on average from those of all-electron PySCF, whose whole core relaxes, by 0.04 eV for Hf (2%; 3 molecules; 0.25 eV in the final-state part alone), 0.04 eV for N (1%; 8 molecules; 0.02 eV in the final-state part alone), 0.05 eV for C (1%; 10 molecules; 0.03 eV in the final-state part alone) and 0.03 eV for O (2%; 8 molecules; 0.05 eV in the final-state part alone). In tests on a few insulators and semiconductors, a line moved by 0.03 eV on average and 0.16 at most with the holes twice as far apart, at the same coverage (21 holes, in PBEsol); by 0.03 eV on average and 0.10 at most with a thicker slab (9 holes, in PBEsol); by 0.01 eV on average and 0.08 at most with a finer k-mesh (15 holes, in PBEsol); by 0.03 eV on average and 0.13 at most with a cutoff of 600 eV and exact projectors (9 holes, in r²SCAN). Between our thin slabs of one compound, the distance of the substrate's own lines from each other varies by up to about 0.4 eV (0.7 in SrTiO₃). No shift of a surface species from a free molecule was checked against measurements, and such a one also has the error of the face's vacuum level. The lines are for this coverage, and include the field of the species in the other cells. In three PBEsol tests outside metals, a quarter of the coverage moved a line by 0.14 to 0.37 eV, or 14 to 27% of the species' change to the vacuum level. A line also depends on its structure: bonds 0.02 Å shorter moved one molecule's Hf 4f by 0.22 eV.", "substrate": {"about": "Its own lines are of a hole on one atom near the clean slab's middle, which is only 5 Å under its outermost atoms, moved by their initial-state shifts to the mean of that element's atoms there.", "binding_energy_eV": {"Hf 4f7/2": {"r²SCAN": 21.39, "HSE06": 21.39, "PBEsol": 21.0}, "O 1s": {"r²SCAN": 535.3, "HSE06": 535.31, "PBEsol": 535.4}}, "standard_deviation_of_those_atoms'_levels_in_r²SCAN_eV": {"Hf": 0.03, "O": 0.16}, "electronic_permittivity_in_the_slab's_middle_in_r²SCAN": 4.3, "change_of_the_vacuum_level_from_the_clean_face's_in_r²SCAN_eV": -0.56}, "lines": [{"line": "Hf 4f7/2", "atom": "Hf1", "which_is": "Hf in C7H11HfN, bonded to N and 5 C, and to 3 O of the surface", "atoms_like_it_with_itself": 1, "bond_lengths_ang": {"N": [2.24], "C": [2.52, 2.53, 2.57, 2.57, 2.6], "surface O": [2.0, 2.04, 2.06]}, "height_over_the_clean_face's_outermost_heavy_atom_ang": 1.0, "binding_energy_eV": {"r²SCAN": 21.37, "HSE06": 21.33, "PBEsol": 21.04}, "shifts": [{"from": "the substrate's own line", "eV": {"r²SCAN": -0.02, "HSE06": -0.06, "PBEsol": 0.04}, "initial-state_part_in_r²SCAN_eV": -0.04, "final-state_part_in_r²SCAN_eV": 0.02}, {"from": "free HfCp(NMe2)3's Hf bonded to 3 N and 5 C", "eV": {"r²SCAN": 0.93, "HSE06": 0.94, "PBEsol": 0.87}, "initial-state_part_in_r²SCAN_eV": 1.69, "final-state_part_in_r²SCAN_eV": -0.76}], "in_r²SCAN": {"bader_charge_without_and_with_the_hole_e": [2.44, 2.47], "species'_gain_of_bader_electrons_with_the_hole": 0.47, "correction_for_the_hole's_images_already_included_eV": 3.41}}, {"line": "N 1s", "atom": "N2", "which_is": "N in C7H11HfN, bonded to 2 C and Hf, and to Hf of the surface", "atoms_like_it_with_itself": 1, "bond_lengths_ang": {"C": [1.46, 1.48], "Hf": [2.24], "surface Hf": [2.37]}, "height_over_the_clean_face's_outermost_heavy_atom_ang": 1.2, "binding_energy_eV": {"r²SCAN": 402.96, "HSE06": 403.09, "PBEsol": 403.11}, "shifts": [{"from": "free HfCp(NMe2)3's N bonded to 2 C and Hf (the mean of 3 such atoms, at 402.88 eV in r²SCAN, which lie from 402.71 to 402.98)", "eV": {"r²SCAN": 0.09, "HSE06": 0.22, "PBEsol": 0.03}, "initial-state_part_in_r²SCAN_eV": 1.02, "final-state_part_in_r²SCAN_eV": -0.93}], "in_r²SCAN": {"bader_charge_without_and_with_the_hole_e": [-1.29, -1.21], "species'_gain_of_bader_electrons_with_the_hole": 0.24, "correction_for_the_hole's_images_already_included_eV": 3.41}}, {"line": "C 1s", "atom": "C3", "which_is": "C in C7H11HfN, bonded to 3 H and N", "atoms_like_it_with_itself": 2, "bond_lengths_ang": {"H": [1.09, 1.1, 1.1], "N": [1.46]}, "height_over_the_clean_face's_outermost_heavy_atom_ang": 1.6, "binding_energy_eV": {"r²SCAN": 290.25, "HSE06": 290.32, "PBEsol": 290.18}, "shifts": [{"from": "free HfCp(NMe2)3's C bonded to 3 H and N", "eV": {"r²SCAN": -0.5, "HSE06": -0.44, "PBEsol": -0.55}, "initial-state_part_in_r²SCAN_eV": 0.56, "final-state_part_in_r²SCAN_eV": -1.06}], "in_r²SCAN": {"bader_charge_without_and_with_the_hole_e": [0.35, -0.77], "species'_gain_of_bader_electrons_with_the_hole": 0.16, "range_of_the_like_atoms'_initial-state_shifts_from_this_one_eV": [0.0, 0.11], "correction_for_the_hole's_images_already_included_eV": 3.44}}, {"line": "C 1s", "atom": "C4", "which_is": "C in C7H11HfN, bonded to H, 2 C and Hf", "atoms_like_it_with_itself": 5, "bond_lengths_ang": {"H": [1.08], "C": [1.41, 1.42], "Hf": [2.57]}, "height_over_the_clean_face's_outermost_heavy_atom_ang": 3.5, "binding_energy_eV": {"r²SCAN": 289.79, "HSE06": 289.93, "PBEsol": 289.82}, "shifts": [{"from": "free HfCp(NMe2)3's C bonded to H, 2 C and Hf", "eV": {"r²SCAN": -0.14, "HSE06": -0.1, "PBEsol": -0.17}, "initial-state_part_in_r²SCAN_eV": 0.72, "final-state_part_in_r²SCAN_eV": -0.86}], "in_r²SCAN": {"bader_charge_without_and_with_the_hole_e": [-0.15, -1.25], "species'_gain_of_bader_electrons_with_the_hole": 0.21, "range_of_the_like_atoms'_initial-state_shifts_from_this_one_eV": [-0.08, 0.05], "correction_for_the_hole's_images_already_included_eV": 3.65}}, {"line": "Hf 4f7/2", "atom": "Hf5", "which_is": "surface Hf bonded to 6 O, and to N of the species", "atoms_like_it_with_itself": 1, "bond_lengths_ang": {"O": [2.0, 2.08, 2.16, 2.17, 2.19, 2.41], "species N": [2.37]}, "height_over_the_clean_face's_outermost_heavy_atom_ang": -0.9, "binding_energy_eV": {"r²SCAN": 21.33, "HSE06": 21.34, "PBEsol": 20.95}, "shifts": [{"from": "the substrate's own line", "eV": {"r²SCAN": -0.06, "HSE06": -0.04, "PBEsol": -0.05}, "initial-state_part_in_r²SCAN_eV": -0.12, "final-state_part_in_r²SCAN_eV": 0.06}], "in_r²SCAN": {"bader_charge_without_and_with_the_hole_e": [2.63, 2.75], "correction_for_the_hole's_images_already_included_eV": 3.16}}, {"line": "O 1s", "atom": "O6", "which_is": "surface O bonded to 2 Hf, and to Hf of the species", "atoms_like_it_with_itself": 2, "bond_lengths_ang": {"Hf": [2.04, 2.12], "species Hf": [2.04]}, "height_over_the_clean_face's_outermost_heavy_atom_ang": -0.1, "binding_energy_eV": {"r²SCAN": 534.99, "HSE06": 535.02, "PBEsol": 535.13}, "shifts": [{"from": "the substrate's own line", "eV": {"r²SCAN": -0.31, "HSE06": -0.29, "PBEsol": -0.27}, "initial-state_part_in_r²SCAN_eV": -0.38, "final-state_part_in_r²SCAN_eV": 0.07}], "in_r²SCAN": {"bader_charge_without_and_with_the_hole_e": [-1.27, -0.78], "range_of_the_like_atoms'_initial-state_shifts_from_this_one_eV": [0.0, 0.13], "correction_for_the_hole's_images_already_included_eV": 3.23}}, {"line": "O 1s", "atom": "O7", "which_is": "surface O bonded to 2 Hf, and to Hf of the species", "atoms_like_it_with_itself": 1, "bond_lengths_ang": {"Hf": [2.13, 2.15], "species Hf": [2.0]}, "height_over_the_clean_face's_outermost_heavy_atom_ang": -0.2, "binding_energy_eV": {"r²SCAN": 535.79, "HSE06": 535.81, "PBEsol": 535.89}, "shifts": [{"from": "the substrate's own line", "eV": {"r²SCAN": 0.49, "HSE06": 0.5, "PBEsol": 0.48}, "initial-state_part_in_r²SCAN_eV": 0.41, "final-state_part_in_r²SCAN_eV": 0.08}], "in_r²SCAN": {"bader_charge_without_and_with_the_hole_e": [-1.3, -0.79], "correction_for_the_hole's_images_already_included_eV": 3.23}}], "agreement_of_the_functionals": {"shifts_whose_sign_they_agree_on": 5, "shifts_whose_sign_they_disagree_on": 0, "other_shifts_within_0.1_eV_of_zero_in_one_or_more": 3, "their_mean_span": "0.08 eV, or 24% of the shifts' mean size"}, "clean_face's_top_atoms'_binding_energies_in_r²SCAN_eV": ["O bonded to H and 2 Hf, 0.0 Å deep: 536.45", "Hf bonded to 6 O, 1.2 Å deep: 21.38", "Hf bonded to 7 O, 1.5 Å deep: 21.54", "O bonded to 2 Hf, 0.3 Å deep: 534.67", "O bonded to 3 Hf, 1.7 Å deep: 535.20", "O bonded to 4 Hf, 2.8 Å deep: 535.68", "O bonded to H and 2 Hf, 0.7 Å deep: 536.60"], "structure": {"about": "In Å, with z along the outward normal. The atoms with lines are numbered, and the rest of the species and the slab's nearest atoms follow.", "cell_ang": [[10.179, 0.0, 0.0], [0.0, 10.368, 0.0], [0.0, 0.0, 25.0]], "atoms": ["Hf1 0.00 0.00 0.00", "N2 -2.04 0.89 0.26", "C3 -2.07 2.29 0.67", "C4 0.13 0.52 2.51", "Hf5 -2.86 0.37 -1.90", "O6 1.30 -1.11 -1.11", "O7 0.81 1.43 -1.13", "C 1.36 0.99 1.99", "C 0.10 -0.89 2.36", "C 1.31 -1.29 1.74", "C 2.08 -0.12 1.50", "H 1.67 2.02 1.94", "H -0.63 1.12 2.98", "H -0.69 -1.55 2.68", "H 1.57 -2.29 1.43", "H 3.04 -0.10 1.01", "C -2.82 0.15 1.27", "H -2.54 0.46 2.28", "H -3.89 0.33 1.13", "H -2.66 -0.93 1.20", "H -3.10 2.58 0.88", "H -1.49 2.46 1.59", "H -1.69 2.95 -0.10", "H -3.96 3.99 -0.18", "O -4.49 1.35 -1.27", "Hf 2.21 0.30 -2.26", "O -1.17 -0.90 -1.44", "O -1.62 1.86 -2.66", "Hf 0.11 -2.25 -2.44", "H -3.34 -1.96 -0.54", "Hf 0.09 2.96 -2.47", "O -3.88 -1.26 -0.91", "O -3.45 -1.06 -3.45", "H 2.01 3.34 -0.67", "O -1.05 4.59 -1.68", "O -3.94 1.46 -3.77", "O -3.72 3.94 -1.11", "O 1.66 -1.09 -3.62", "O 1.37 3.97 -1.01", "O 1.10 1.43 -3.76", "H 4.65 0.15 -1.47", "O 0.76 -3.78 -1.28", "O 4.02 -0.57 -1.81", "H -0.43 5.27 -1.31", "O -6.83 1.98 -2.69", "Hf -5.01 2.89 -2.46", "Hf -4.97 -2.27 -2.46"]}, "run_times": ["the ground state of a slab in VASP, in PBEsol and then r²SCAN and then HSE06, with its answer to a field (138 atoms): 2,548 s on 16 vCPUs (AMD EPYC).", "a core hole of a slab in VASP, in PBEsol and then r²SCAN and then HSE06, 7 runs (138 atoms): 1,423 to 1,838 s each on 16 vCPUs (AMD EPYC, Intel Xeon)."]}